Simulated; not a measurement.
{"material": "amorphous Ba₀.₅Y₀.₅O₁.₀₇N₀.₁₂ on Si", "family": "amorphous insulators on silicon, germanium and other cubic channels", "design": {"channel": "Si", "host": "Y", "guest": "Ba", "share": 0.5, "nitrogen": 0.1}, "what": "band alignment of amorphous Ba₀.₅Y₀.₅O₁.₀₇N₀.₁₂ and Si(001), as the mean of 10 stacks", "method": "A stack is periodic, with two abrupt interfaces on Si(001), and has no native oxide, interlayer, hydrogen or fixed charge. The insulator has just enough extra anions to take the electrons of the faces' cut bonds. The insulator was melted and quenched between the faces by the learned potential PET-MAD, with every mass set to 25 u, under restraints that keep the channel whole, its back bonds free of anions, the anions apart and the film unpolarised. Then r²SCAN relaxed it for up to about eight steps at one k-point, with the channel's inner planes held, and lined up the two sides by the potentials at their atoms. The insulator's edges are medians over 6 cells of the glass alone, which PET-MAD quenched and r²SCAN relaxed. They are from PBE0 with 1/ε∞ of exact exchange, in one snapshot of PET-MAD's zero-point and 300 K vibrations. The channel's edges are HSE06's at r²SCAN's lattice, with the valence edge raised as spin–orbit coupling raises r²SCAN's. The code is our DFT code, but for the channel's lattice and spin–orbit shift and the glass's ε∞, which are VASP's. The optical permittivity is from r²SCAN in VASP.", "check_against_measurements": {"summary": "This method failed its check, against internal photoemission from one group on 12 channels and photoemission from seven groups on silicon. Between channels, a change in the insulator's conduction edge over the channel's valence edge was 0.68 eV off (root mean square), where 0.5 was allowed and predicting no change gives 0.70. A change of insulator was 0.69 eV off for electrons, against 0.64, and 0.87 for holes, against 0.92. Without silica, both were about twice as far off as predicting no change. Against internal photoemission, the conduction edges of insulators other than silica lay 0.5 eV too low on silicon, on average, and 0.5 eV too high on germanium. Barriers for holes were 0.7 eV too high on average, and Al₂O₃'s and HfO₂'s on silicon 0.9 to 2.3 eV too high. Nine of the alloy channels weren't compared, SiGe among them. The channel's gap, which the barrier for electrons subtracts, is unchecked, as are the density, the permittivity and the bonds.", "properties": {}}, "caveats": ["The potential feels no long-range field, and it sets where the ions near the interface end up, and so the interface's dipole. Melting eight pairs again in r²SCAN moved their mean barriers by up to 0.7 eV, and the standard errors leave that out.", "A stack has a gap if r²SCAN gives it over 0.3 eV at its one k-point. The others are averaged in, and the mean is unsound if they are the majority.", "By our own rule, a cell is partly crystallised if its cations' strongest Bragg peak is over half a perfect crystal's. Glassy ones have 0.15 to 0.4 of it, and some lie between.", "The hybrid's gaps of these glasses can miss those of real films by about 2 eV either way. Silica's is 9.9 eV against a measured 8.9 (Afanas'ev and Stesmans, 2000)."], "against_photoemission": "This very pair wasn't compared. In the check's Y₂O₃ on Si, the insulator's conduction edge over the channel's valence edge is 0.13 eV below the median of 2 series of measurements (whose values span 0.4 eV), and the barrier for holes is 0.14 eV below the median of 2 series of measurements (whose values span 0.8 eV). Nitrogen moves the valence edge, and this design may miss by another amount.", "percent_of_stacks_with_a_gap": 70.0, "channel_gap_ev": 1.117, "values": {"electron_barrier_ev": 1.004, "hole_barrier_ev": 1.142, "insulator_gap_ev": 3.263, "density_g_cm3": 4.915, "optical_permittivity": 3.822}, "standard_errors_of_sampling": {"electron_barrier_ev": 0.164, "hole_barrier_ev": 0.146, "insulator_gap_ev": 0.197, "density_g_cm3": 0.079, "optical_permittivity": 0.059}, "standard_deviation_between_stacks_ev": 0.229, "with_the_glass_edges_from": {"r2scan": {"electron_barrier_ev": 0.391, "hole_barrier_ev": 0.322}, "hse06": {"electron_barrier_ev": 0.635, "hole_barrier_ev": 0.806}, "dielectric_dependent_pbe0_at_rest": {"electron_barrier_ev": 1.009, "hole_barrier_ev": 1.236}}, "partly_crystallised_but_counted_with_the_rest": {"stacks": "0 of 10", "cells_of_the_glass": "1 of 6"}, "definitions": "The barrier for holes is the channel's valence edge less the insulator's, and that for electrons is the insulator's conduction edge less the channel's. By our own rule, the glass's valence edge passes over one filled level for every 20 anions, which in oxides usually puts it 0.2 to 0.7 eV under the highest, and with nitrogen can put it further. Its conduction edge passes over up to as many empty levels that are spread over fewer than ten atoms.", "run_times": ["r²SCAN and HSE06 on the channel's crystal in our DFT code (8 atoms): 26 s on 16 vCPUs (Intel Xeon).", "melt, quench and vibrations of the glass with PET-MAD, 6 runs (92 atoms): 1,623 to 1,756 s each on 4 vCPUs (AMD EPYC).", "r²SCAN relaxation of the glass in our DFT code, 6 runs (92 atoms): 208 to 946 s each on 16 vCPUs (AMD EPYC, Intel Xeon).", "levels of the glass in our DFT code, once with HSE06 and twice with dielectric-dependent PBE0, 6 runs (92 atoms): 275 to 505 s each on 16 vCPUs (AMD EPYC, Intel Xeon).", "melt and quench of the insulator on the channel with PET-MAD, 10 runs (204 atoms): 777 to 1,339 s each on 16 vCPUs (AMD EPYC).", "r²SCAN relaxation of the stack in our DFT code, 10 runs (204 atoms): 144 to 577 s each on 16 vCPUs (AMD EPYC, Intel Xeon)."]}